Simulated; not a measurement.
{"formula": "Cs2ReOCl5", "space_group": "I4mm", "property": "electric field gradients and quadrupole couplings", "method": {"name": "r²SCAN+rVV10", "program": "dft", "known_error": "In our tests on 74 crystals, 83 quadrupole couplings of various elements lay typically 10% from the measured ones, and within 25% four times in five, though small ones can be far off."}, "notes": ["The gradients are for atoms at rest. Vzz is the tensor's principal value of largest size. A coupling is the size of eQVzz/h, for the isotope's tabulated quadrupole moment Q (Stone, IAEA, INDC(NDS)-0833, 2021). A site's number counts its element's sites in the structure's order. The gradients are calculated with harder PAW data than usual, which can change the gradients at elements other than Re by about a tenth.", "Spin–orbit coupling is left out, which can move the gradients at and beside Re. In our tests it moved some heavy elements' by next to nothing, and Bi's in Bi₂Se₃ by over half."], "caution": "The crystal's structure or ground state is in some doubt; see the notes after the results.", "values": {"sites": {"Cs": {"Vzz_1e21_V_per_m2": 5.74, "asymmetry": 0.24, "isotope": "133Cs", "quadrupole_coupling_size_MHz": 0.476, "highest_NQR_line_MHz": 0.101}, "Re": {"Vzz_1e21_V_per_m2": 27.5, "asymmetry": 0.0, "Vzz_axis": "along c (towards a neighbouring O)", "isotope": "187Re", "quadrupole_coupling_size_MHz": 1289, "highest_NQR_line_MHz": 387}, "O": {"Vzz_1e21_V_per_m2": -6.35, "asymmetry": 0.0, "isotope": "17O", "quadrupole_coupling_size_MHz": 3.93, "highest_NQR_line_MHz": 1.18}, "Cl1": {"Vzz_1e21_V_per_m2": 7.89, "asymmetry": 0.0, "isotope": "35Cl", "quadrupole_coupling_size_MHz": 15.6, "highest_NQR_line_MHz": 7.79}, "Cl2": {"Vzz_1e21_V_per_m2": 16.8, "asymmetry": 0.34, "isotope": "35Cl", "quadrupole_coupling_size_MHz": 33.3, "highest_NQR_line_MHz": 16.9}}}, "structure": {"cell": {"a": 7.2, "c": 9.873}, "sites": [["Cs", "4b", 0, 0.5, 0], ["Re", "2a", 0, 0, 0.2285], ["O", "2a", 0, 0, 0.0587], ["Cl", "2a", 0, 0, 0.4798], ["Cl", "8c", 0.2336, 0.2336, 0.25]], "relaxed_in": "r²SCAN+rVV10", "starting_structure": "a calculated one from the Alexandria database"}, "ground_state": {"method": "r²SCAN+rVV10", "program": "dft", "energy_above_hull_meV_per_atom": 51, "magnetic_order": "none"}, "notes_on_the_results": {"notes": ["By Löwdin's projections, Re's d orbitals hold 5.18 electrons, and dxy + dx²−y² − (dxz + dyz)/2 − dz² is +1.17, with z along the axis of Vzz. These counts move charge from anions to cations, so they compare only between sites with like neighbours, and to about 0.03 electron. A positive imbalance makes Vzz more positive, but uneven p orbitals, which aren't counted, often outweigh it.", "The remaining notes are on the crystal's structure and ground state.", "At its size, the gap in r²SCAN+rVV10 is typically 20 to 40% too narrow, by our tests, and can be under half the real one."]}, "run_times": {"this_property": ["r²SCAN+rVV10 single point with electric field gradients (9 atoms, 144 k-points, 800 eV cutoff): 2.1 min on 4 vCPUs (Intel Xeon).", "r²SCAN+rVV10 single point (9 atoms, 144 k-points): 48 s on 4 vCPUs (Intel Xeon).", "Together these used 12 vCPU-minutes."]}}